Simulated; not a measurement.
{"series": "Capture at the (+2/+1) level of Ga_Al in α-Al₂O₃, alone and with a neighbouring defect", "what_changes": "the neighbour", "about": "These values are gathered from the members' own records, and the series may have further members that aren't given here. A pair of members is compared in the methods that have both. The methods disagree on it if two put it in opposite orders, each by more than any stated margin, and it's otherwise too close to tell if one is within that margin. Signs are counted likewise. A percentage is null where the mean size is within the margin. Agreement between methods doesn't show that they're right.", "quantities": [{"quantity": "the level above the valence band, in eV", "methods_and_checks": ["DFT, in supercells of 120 to 224 sites, with the screened hybrid HSE06, r²SCAN with 1/ε∞ of exact exchange (DD-r²SCAN), the middle-range hybrid HISS and plain r²SCAN. Each has its own band edges and its own curves, along the line between the two charges' minima. A small v is a vacancy. HSE06's levels passed their lab check, missing 55 measured ones, mostly in Si, Ge and GaN, by 0.13 eV on average (10% of the gap), while HISS's and r²SCAN's failed it. HSE06's differences within a host missed by 0.14 eV, nearly their own mean size, its only three in oxides were about 0.4 eV too shallow, and no gate oxide or silicon nitride was checked."], "members": [{"member": "C_Al–Ga_Al", "note": "Its own record has further notes.", "HSE06": 0.67, "DD-r²SCAN": 1.73, "HISS": 1.18, "r²SCAN": 0.05}, {"member": "C_O–Ga_Al", "note": "+1 is never the stable charge. Its own record has further notes. In C_O–Ga_Al(+2), C has left its site.", "HSE06": 2.97, "DD-r²SCAN": 3.83, "HISS": 3.53, "r²SCAN": 1.95}, {"member": "Ga_Al–N_O", "note": "Its own record has further notes.", "HSE06": 1.2, "DD-r²SCAN": 2.31, "HISS": 1.85, "r²SCAN": 0.42}, {"member": "Ga_Al–O_i", "note": "Its own record has further notes. It's outside the gap in r²SCAN.", "HSE06": 0.18, "DD-r²SCAN": 1.33, "HISS": 0.77, "r²SCAN": -0.46}, {"member": "Ca_Al–Ga_Al", "note": "Its own record has further notes. It's outside the gap in r²SCAN. The search for starts, in HSE06 or r²SCAN, met a state well under its own lowest Ca_Al–Ga_Al(+2), at this charge or another, in which the host had rearranged further or another defect had formed. That state wasn't taken as a start. The search for starts, in HSE06 or r²SCAN, met a state well under its own lowest Ca_Al–Ga_Al(+1), at this charge or another, in which the host had rearranged further or another defect had formed. That state wasn't taken as a start.", "DD-r²SCAN": 1.32, "HISS": 0.76, "r²SCAN": -0.23}, {"member": "Ga_Al–La_Al", "note": "Its own record has further notes. It's outside the gap in r²SCAN.", "HSE06": 0.34, "DD-r²SCAN": 1.34, "HISS": 0.79, "r²SCAN": -0.16}]}, {"quantity": "the mean of the two charges' relaxation energies, in eV", "methods_and_checks": ["DFT, in supercells of 120 to 224 sites, with the screened hybrid HSE06, r²SCAN with 1/ε∞ of exact exchange (DD-r²SCAN), the middle-range hybrid HISS and plain r²SCAN. Each has its own band edges and its own curves, along the line between the two charges' minima. A small v is a vacancy. These missed their lab check: 20 in HSE06, mostly in GaN, were too large by 0.17 eV on average (53% of their mean), as an offset and not a factor, though changes within a host were good to 28%."], "members": [{"member": "C_Al–Ga_Al", "note": "Its own record has further notes. HISS's and r²SCAN's rest on an extended curve.", "HSE06": 1.33, "DD-r²SCAN": 1.63, "HISS": 1.64, "r²SCAN": 1.0}, {"member": "C_O–Ga_Al", "note": "+1 is never the stable charge. Its own record has further notes. In C_O–Ga_Al(+2), C has left its site.", "HSE06": 3.37, "DD-r²SCAN": 3.62, "HISS": 3.67, "r²SCAN": 3.18}, {"member": "Ga_Al–N_O", "note": "Its own record has further notes. r²SCAN's rests on an extended curve.", "HSE06": 1.67, "DD-r²SCAN": 1.86, "HISS": 1.86, "r²SCAN": 1.49}, {"member": "Ga_Al–O_i", "note": "Its own record has further notes. HSE06's, HISS's and r²SCAN's rest on an extended curve.", "DD-r²SCAN": 2.03, "HISS": 2.3}, {"member": "Ca_Al–Ga_Al", "note": "Its own record has further notes. HSE06's and r²SCAN's rest on an extended curve.", "HSE06": 1.4, "DD-r²SCAN": 1.67, "HISS": 1.66, "r²SCAN": 0.6}, {"member": "Ga_Al–La_Al", "note": "Its own record has further notes. HSE06's and r²SCAN's rest on an extended curve.", "HSE06": 1.27, "DD-r²SCAN": 1.65, "HISS": 1.62, "r²SCAN": 0.57}]}, {"quantity": "the classical barrier to capturing a hole, in eV, where the level is in the gap and the curves give one under 2.5", "methods_and_checks": ["DFT, in supercells of 120 to 224 sites, with the screened hybrid HSE06, r²SCAN with 1/ε∞ of exact exchange (DD-r²SCAN), the middle-range hybrid HISS and plain r²SCAN. Each has its own band edges and its own curves, along the line between the two charges' minima. A small v is a vacancy. These missed their lab check: half of 16 in HSE06 were 0.12 to 2.3 eV where the measured activation energy is under 0.09, so a high one doesn't show that the real capture is slow."], "members": [{"member": "C_Al–Ga_Al", "note": "Its own record has further notes. HSE06's, DD-r²SCAN's, HISS's and r²SCAN's rest on an extended curve.", "HSE06": 0.08, "DD-r²SCAN": 0.01, "HISS": 0.03}, {"member": "C_O–Ga_Al", "note": "+1 is never the stable charge. Its own record has further notes. In C_O–Ga_Al(+2), C has left its site.", "HSE06": 0.09, "r²SCAN": 0.01}, {"member": "Ga_Al–N_O", "note": "Its own record has further notes.", "HSE06": 0.03, "DD-r²SCAN": 0.04, "HISS": 0.0, "r²SCAN": 0.19}, {"member": "Ga_Al–O_i", "note": "Its own record has further notes. HSE06's, DD-r²SCAN's and HISS's rest on an extended curve."}, {"member": "Ca_Al–Ga_Al", "note": "Its own record has further notes. HSE06's, DD-r²SCAN's and HISS's rest on an extended curve.", "DD-r²SCAN": 0.01}, {"member": "Ga_Al–La_Al", "note": "Its own record has further notes. DD-r²SCAN's and HISS's rest on an extended curve.", "DD-r²SCAN": 0.0, "HISS": 0.09}]}]}